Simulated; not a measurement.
{"material": "Fm-3m Ir(100) on Fm-3m TbTe(100)", "family": "joints between two conductors", "design": {"substrate": "TbTe", "film": "Ir", "fit": 1}, "method": "One abrupt interface between two stoichiometric slabs in vacuum, at 0 K, with the film strained to the substrate. Each crystal was relaxed beforehand in r²SCAN+rVV10 in VASP. The learned potential PET-MAD ranked its faces and endings, and with D3 chose the arrangement, and but for a ferromagnet set the film's thinning and inner displacements and each slab's far face, which DFT holds as they are. r²SCAN+rVV10 in our DFT code (PAW, 480 eV, dipole correction) relaxed up to 6 Å on each side of the interface, and the same atoms of each slab alone, for up to three pairs of endings. The values are those of the pair with the highest work of separation less what its two cuts cost in the potential.", "check_against_measurements": {"summary": "The works were compared with published values for 30 pairs. The 6 pairs of solid elements, whose values rest on estimated surface energies, were 0.27 J/m² off (root mean square), but the 24 of a metal on a carbide, nitride or boride, mostly measured as liquid drops and then raised by 28% (the median by which the solid metals' calculated surface energies exceed their liquids' measured surface tensions), were 1.3 J/m² too high on average, and their differences hardly beat predicting none (1.15 against 1.26 J/m²). The work functions of 41 faces, nearly all of elements, were 0.31 eV off, and 0.11 eV too low on average. Works between other compounds, and the distance, are unchecked. About a fifth of the library was added after this comparison: most of its magnets, ordered alloys and semimetals, every crystal of over 24 atoms, and those with Pr, Nd or a noble gas.", "properties": {"work of separation": {"bar": "missed, with an error in a change of 1.18 J/m², against a bar of 0.45 and 1.44 for predicting no change", "least_change_taken_as_resolved": "1.45 J/m²"}, "contact potential": {"bar": "missed, with an error in a change of 0.41 eV, against a bar of 0.30 and 0.82 for predicting no change", "least_change_taken_as_resolved": "0.45 eV"}}}, "known_limit": "Where our DFT code holds a lanthanide's 4f shell in the core, it uses pslibrary's PAW files with an added f projector. That projector was set by agreement with VASP, so a repeat in VASP isn't wholly independent.", "warnings": ["The 4f electrons of Tb are held in the core, as for a trivalent atom.", "Nothing tests whether the two crystals would react, or whether this interface could be grown. Other faces, endings or oxygen contents can give very different values."], "substrate": {"formula": "TbTe", "space_group": "Fm-3m", "lattice_lengths_A": [6.145, 6.145, 6.145], "face": "(100)", "cells_in_the_ending": 1, "outer_planes_before_relaxing": "TbTe, TbTe at 3.1 Å", "bare_work_function_eV": 3.31}, "film": {"formula": "Ir", "space_group": "Fm-3m", "lattice_lengths_A": [3.833, 3.833, 3.833], "face": "(100)", "cells_in_the_ending": 1, "outer_planes_before_relaxing": "Ir, Ir at 1.9 Å", "bare_work_function_eV": 5.73}, "fit": "5 cells of Ir(100) on 2 of TbTe(100), with [031] along [001], in 37.8 Å² and 51 atoms; the film is strained by +1.4% and +1.4% in the plane and −1.0% along its normal", "values": {"work_of_separation_J_per_m2": 3.35, "shortest_distance_across_A": 2.63, "contact_potential_eV": 2.41}, "standard_errors": {}, "definitions": {"work_of_separation_J_per_m2": "The energy to part the interface into two relaxed slabs, with the film still strained.", "shortest_distance_across_A": "The shortest distance between an atom of the substrate and one of the film.", "contact_potential_eV": "The film's work function less the substrate's, on the bare faces that join."}, "search": ["the learned potential PET-MAD, with D3's dispersion, relaxed 32 placings, and has a work of separation of 2.97 J/m² for this one", "TbTe ends, before relaxing and in one cell of its face, in TbTe, TbTe at 3.1 Å", "the potential has no spin, and was given Y in place of Tb"], "other_endings": [], "bonding": "shortest distance across 2.63 Å (Ir–Te, the film's atom first); contacts within 1.17 times their covalent radii and 0.7 Å of both atoms' shortest: Ir–Te 10.6 per nm² at 2.63–3.04 Å, Ir–Tb 21.2 per nm² at 2.73–3.31 Å", "structure": {"cell_A": [[4.345, 4.345, 0.0], [-4.345, 4.345, 0.0], [0.0, 0.0, 38.4]], "symbols": "Tb Te Tb Te Tb Te Tb Te Tb Te Tb Te Tb Te Tb Te Ir Ir Ir Ir Ir Ir Ir Ir Ir Ir Ir Ir Ir Ir Ir Ir Ir Ir Ir Ir Ir Ir Ir Ir Ir Ir Ir Ir Ir Ir Ir Ir Ir Ir Ir", "substrate_atoms": 16, "positions_from_the_learned_potential_A": [[-2.16, 6.48, 8.2], [0.02, 8.65, 7.57], [0.02, 8.65, 10.68], [-2.15, 6.48, 11.14], [-2.16, 6.44, 14.22], [4.33, 4.33, 13.97], [-4.0, 4.64, 17.27], [-1.87, 6.8, 17.13], [2.19, 6.48, 8.2], [0.02, 4.3, 7.57], [0.02, 4.3, 10.68], [2.19, 6.48, 11.14], [-2.14, 2.22, 14.22], [0.06, 4.32, 13.97], [-0.34, 4.01, 17.27], [1.88, 6.2, 17.12], [-1.74, 5.63, 30.83], [-0.87, 3.89, 29.03], [-1.74, 5.63, 27.12], [-0.87, 3.89, 25.21], [-1.74, 5.63, 23.31], [-0.9, 3.92, 21.39], [-1.75, 5.6, 19.48], [0.87, 4.76, 30.83], [1.74, 3.02, 29.03], [0.87, 4.76, 27.12], [1.74, 3.02, 25.21], [0.87, 4.76, 23.3], [1.71, 2.99, 21.42], [0.87, 4.73, 19.64], [-2.6, 3.02, 30.83], [2.61, 5.63, 29.03], [-2.61, 3.02, 27.12], [2.61, 5.63, 25.21], [-2.61, 3.02, 23.31], [2.63, 5.65, 21.43], [-2.6, 3.05, 19.48], [0.0, 2.15, 30.83], [-3.48, 4.76, 29.03], [-0.0, 2.15, 27.12], [-3.48, 4.76, 25.21], [-0.0, 2.15, 23.32], [-3.45, 4.72, 21.39], [-0.0, 2.15, 19.58], [3.48, 3.89, 30.83], [-0.0, 6.5, 29.03], [3.48, 3.89, 27.12], [-0.0, 6.5, 25.21], [3.47, 3.89, 23.3], [-0.0, 6.5, 21.4], [3.47, 3.92, 19.64]], "relaxed_positions_A": [[-2.16, 6.48, 8.2], [0.02, 8.65, 7.57], [0.02, 8.65, 10.68], [-2.15, 6.48, 11.14], [-2.15, 6.48, 14.22], [4.36, 4.33, 13.96], [-4.0, 4.62, 17.27], [-1.89, 6.8, 17.13], [2.19, 6.48, 8.2], [0.02, 4.3, 7.57], [0.02, 4.3, 10.68], [2.19, 6.48, 11.14], [-2.17, 2.14, 14.23], [0.01, 4.3, 13.96], [-0.33, 4.02, 17.26], [1.9, 6.18, 17.14], [-1.73, 5.62, 30.81], [-0.86, 3.88, 29.02], [-1.73, 5.62, 27.11], [-0.87, 3.89, 25.19], [-1.74, 5.63, 23.29], [-0.88, 3.91, 21.38], [-1.74, 5.6, 19.47], [0.88, 4.75, 30.81], [1.74, 3.01, 29.02], [0.87, 4.75, 27.11], [1.74, 3.02, 25.19], [0.87, 4.76, 23.29], [1.71, 3.0, 21.41], [0.88, 4.73, 19.61], [-2.6, 3.01, 30.81], [2.61, 5.62, 29.02], [-2.6, 3.02, 27.11], [2.61, 5.62, 25.19], [-2.6, 3.01, 23.29], [2.64, 5.64, 21.41], [-2.6, 3.04, 19.47], [0.01, 2.14, 30.81], [-3.47, 4.75, 29.02], [0.0, 2.15, 27.11], [-3.47, 4.76, 25.19], [0.0, 2.15, 23.3], [-3.46, 4.73, 21.38], [0.0, 2.15, 19.57], [3.48, 3.88, 30.81], [0.0, 6.49, 29.02], [3.48, 3.88, 27.11], [0.0, 6.49, 25.19], [3.48, 3.88, 23.29], [0.0, 6.49, 21.38], [3.47, 3.91, 19.61]], "largest_force_eV_per_A": 0.054}, "run_times": ["structure search with the learned potential PET-MAD and D3 (51 atoms): 87 s on 16 vCPUs (AMD EPYC).", "r²SCAN+rVV10 relaxation of a slab in our DFT code, 3 runs (16 to 51 atoms): 25 to 133 s each on 16 vCPUs (AMD EPYC).", "r²SCAN+rVV10 single point of a slab in our DFT code, 3 runs (16 to 51 atoms): 13 to 106 s each on 16 vCPUs (AMD EPYC)."]}